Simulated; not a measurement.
{"formula": "TlSrSeBr", "space_group": "R3m", "property": "spin–orbit splittings at the band edges", "method": {"name": "r²SCAN with spin–orbit coupling", "program": "dft", "known_error": "In our tests on 11 semiconductors with no atom heavier than tellurium, r²SCAN's split-off energies were typically 5% under the measured ones (in Carrier and Wei, arXiv:cond-mat/0403409), while its gaps are usually too narrow, and its spin splittings have had only one test against measurement (Sakano et al., arXiv:1205.3005)."}, "notes": ["The bands, and so the gap, were made self-consistent with spin–orbit coupling, with no atom moved.", "Coordinates of k are in the reciprocal axes of the conventional cell.", "The remaining notes are on the crystal's structure and ground state.", "Without spin–orbit coupling, the gap in r²SCAN+rVV10 of a halide of Tl or Pb is typically about 10% too narrow.", "With spin–orbit coupling a gap in r²SCAN+rVV10 is usually too narrow, so it needn't be nearer the real one than the gap without."], "structure": {"cell": {"a": 4.411, "c": 24.059}, "sites": [["Tl", "3a", 0, 0, 0], ["Sr", "3a", 0, 0, 0.1881], ["Se", "3a", 0, 0, 0.591], ["Br", "3a", 0, 0, 0.7811]], "relaxed_in": "r²SCAN+rVV10", "starting_structure": "a calculated one from the Alexandria database"}, "values": {"r²SCAN_gap_without_the_coupling_eV": 2.84, "r²SCAN_gap_with_the_coupling_eV": 2.66, "valence_top_at": "near k = (0.03, 0, 1.49)", "conduction_bottom_at": "zone-boundary point k = (0, 0, 1.5)", "valence_spin_splitting_meV": 27, "valence_spin_splitting_coefficient_α_eV_Å": 0.32, "conduction_spin_splitting_meV": 0, "conduction_spin_splitting_coefficient_α_eV_Å": 0.17}, "ground_state": {"method": "r²SCAN+rVV10", "program": "dft", "energy_above_hull_meV_per_atom": 33, "magnetic_order": "none"}, "notes_on_the_results": {"notes": ["Without the coupling, the valence edge at the zone-boundary point k = (0, 0, 1.5) has three levels within 590 meV. With it, the second pair of levels there lies 522 meV lower than the first, and the third 816 meV lower. The closest fit to one threefold level has a split-off energy of 385 meV. That doesn't count as a value, since levels so far apart may be unrelated, and fit by chance.", "Without the coupling, the conduction edge isn't a threefold level that lies clear of the other bands, so it gets no split-off energy.", "Spins at the valence edge: the band's two branches lie 27 meV apart. The edge lies 0.046 Å⁻¹ from the zone-boundary point k = (0, 0, 1.5), where time reversal makes them meet, and 6.6 meV higher than the band there. Near that point they part by 2αk, with a linear coefficient α of 0.32 eV Å across [0 0 1] and next to nothing along it. The spins circle round the point at right angles to k, in Rashba's pattern. Their component along any one axis makes up at most 50% of their squared length, with each direction of k weighted by its splitting squared. Rashba's pattern makes up 100% of the spins' squared length, with the same weights.", "Spins at the conduction edge: the band's two branches lie within 1 meV of each other. Near the zone-boundary point k = (0, 0, 1.5) they part by 2αk, with a linear coefficient α of 0.17 eV Å across [0 0 1] and next to nothing along it. The spins circle round the point at right angles to k, in Rashba's pattern. Their component along any one axis makes up at most 50% of their squared length, with each direction of k weighted by its splitting squared. Rashba's pattern makes up 100% of the spins' squared length, with the same weights."]}, "run_times": {"this_property": ["r²SCAN single point, 2 runs (4 atoms): 7 s (75 k-points) and 10 s (338 k-points) on 4 vCPUs (Intel Xeon).", "r²SCAN single point with band energies, 2 runs (4 atoms, 75 k-points): 4 s (bands at 3 k-points) and 11 s (bands at 50 k-points) on 4 vCPUs.", "r²SCAN+SOC single point with band energies (4 atoms, 75 k-points, with a search for the band edges over many further k-points): 11 s on 16 vCPUs (Intel Xeon).", "Together these used 5.1 vCPU-minutes."]}}